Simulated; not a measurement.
{"formula": "NbPd8Cu2", "space_group": "C2/m", "property": "optical response and colour of a metal", "method": {"name": "r²SCAN", "program": "dft", "known_error": "In our tests on 21 metals, its reflectance near 633 nm missed the measured one by 4 percentage points in the median, but by 19 to 28 in copper, TiN and AuAl₂, and in an earlier test by 38 in VN."}, "notes": ["The spectrum is that of independent particles, without local fields or spin–orbit coupling. The free electrons' damping isn't calculated, but taken as 0.1 eV. The transitions between bands are smeared by 0.1 eV, and their lifetimes, which would smooth peaks and dips, are left out.", "A reflectance is a flat surface's at normal incidence, and the colour is that of its mirror reflection in daylight. They and ε are means over polarisations. The film is free-standing and has that mean ε, and the sunlight is AM1.5G. The sphere is far smaller than the wavelength, and a value for a range is a mean over photon energy.", "The lowest plasmon is taken as the first energy at which ε₁ rises through zero with an ε₂ under 2, or under 5 if that zero is sharp. The strongest peak of energy loss can lie far higher. Over 8 eV ε₁ often grazes zero, so the plasmon can be many eV wide, and another zero could have counted. Its energy hasn't been tested against measurement."], "structure": {"cell": {"a": 13.775, "b": 3.959, "c": 6.103, "beta": 106.23}, "sites": [["Nb", "2a", 0, 0, 0], ["Pd", "4i", 0.0964, 0, 0.4549], ["Pd", "4i", 0.1814, 0, 0.9186], ["Pd", "4i", 0.3609, 0, 0.8107], ["Pd", "4i", 0.4545, 0, 0.2701], ["Cu", "4i", 0.274, 0, 0.3643]], "relaxed_in": "r²SCAN", "starting_structure": "a calculated one from the Alexandria database"}, "values": {"unscreened_plasma_energy_of_free_electrons_eV": 3.18, "least_unscreened_plasma_energy_over_polarisations_eV": 2.79, "polarisation_of_plasmon_and_onset": "in the direction in which the crystal conducts best", "lowest_plasmon_eV": 8.46, "interband_onset_eV": null, "reflectance_percent": {"450 nm": 63, "550 nm": 66, "633 nm": 69, "650 nm": 69}, "permittivity_at_633_nm": {"ε1": -13, "ε2": 32}, "interband_ε2": {"0.5 eV": 84, "0.75 eV": 71, "1 eV": 64, "1.25 eV": 58, "1.5 eV": 47, "2 eV": 30, "3 eV": 16, "5 eV": 5.8}, "plasmonic_quality_−ε1/ε2_at_633_nm": 0.41, "colour_CIELAB": {"L*": 85, "a*": 1, "b*": 3, "C*": 3}, "sunlight_absorbed_by_an_opaque_piece_percent": 32, "daylight_through_a_10_nm_film_percent": 16, "width_of_hyperbolic_range_eV": 0.0, "absorption_of_a_small_sphere_in_water_um2_per_um3": {"400 to 700 nm": 12, "700 to 1350 nm": 2.8}, "mean_interband_ε2_from_800_to_2500_nm": 64}, "ground_state": {"method": "r²SCAN", "program": "dft", "energy_above_hull_meV_per_atom": 21, "magnetic_order": "none"}, "notes_on_the_results": {"notes": ["The free electrons' plasma energy is 3.18 eV (3.7 at 34° from a, 3.0 at 18° from c and 2.8 along b). The plasmon is given for light polarised in the direction in which the crystal conducts best. That polarisation's ε₁ first rises through zero at 0.74 eV, but with an ε₂ of 66 that is too damped to count as a plasmon. The lowest zero that is sharp, or has little loss, is the plasmon at 8.46 eV.", "For light polarised in the direction in which the crystal conducts best, the ε₂ of the transitions between bands is already over 1 at 0.3 eV, the lowest energy that is looked at, so no onset is given. A clear window, in which it stays under 1 just above the plasmon, is looked for only where the plasmon lies under 5 eV.", "At 633 nm, depending on the polarisation, the reflectance runs from 67 to 71%, a contrast of 4 points.", "The absorption of a small sphere of it in water has no strong, clear peak between 0.5 and 5 eV, but rises to 92 μm² per μm³ by 5 eV. The sphere's plasmon needs ε₁ near −3.5 and a small ε₂.", "From 0.3 eV, the lowest energy that is looked at, to 0.77 eV, ε₁ is negative for one polarisation and positive for another, and that is the widest of several such stretches. But to count as hyperbolic it has to be larger in size than ε₂ in both, and no such range is 0.05 eV wide. Within that stretch it comes nearest at 0.45 eV, where ε is −26 + 95i at 45° from a and 28 + 117i at 29° from c."]}, "run_times": {"this_property": ["r²SCAN single point with independent-particle optics (11 atoms, 432 k-points, 194 bands, k·p interpolation between the k-points): 1.7 min on 16 vCPUs (Intel Xeon)."]}}